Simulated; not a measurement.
{"guest": "Hf", "face": "Al₃Ti(110)", "about": "Hf in place of Al, from the face inwards. That bears on whether it gathers at the face of a growing film of Al3Ti, or is buried in it. The face was cut from the crystal with a = 3.83, c = 8.61 Å, with Al outermost.", "method": "Plane-wave PAW DFT in VASP 6.6.1, with its usual datasets at 450 eV. rev-vdW-DF2 made the structures, from the proposals of the learned potential PET-MAD. RPBE, BEEF-vdW and r²SCAN+rVV10 are single points on those, with all lengths scaled to each one's own lattice. The face is an ideal one, in a small cell with no other defect, and energies are electronic unless they say otherwise. The slab is Al42Ti12, 10.8 Å thick with its lowest 18 atoms held, in a cell of 0.70 nm² by 24.3 Å. Its k-mesh is 3×3 for structures and 4×4 shifted for energies, which are extrapolated from a Gaussian smearing of 0.2 eV, and have a dipole correction. The slab's runs have no spin, and each state was tested for a magnet from one start in rev-vdW-DF2. Against rev-vdW-DF2's, lengths are +1.0% in RPBE, +0.1% in BEEF-vdW, -0.4% in r²SCAN+rVV10. The guest is counted from solid Hf, and the atom that it replaces from solid Al, which needn't be in equilibrium with this compound.", "search": "One Al atom was replaced in each of 4 of its planes, which belong to 2 unlike sublattices. Energies are compared within each. At each site, PET-MAD relaxed 32 starts up to 1.5 Å off the site, and DFT the lowest one or two that stayed within 2.4 Å of it and left the other atoms on theirs. Any structure in which whole planes of the film had slid was set aside, even if lower, since these values are for the unfaulted film. The guest may be lower between the atoms, on top of the face, or where a neighbour has filled the site, none of which is sought here, and nor is any barrier.", "known_errors": ["Our check against measurements, mostly quoted ones, had only lone atoms in pure metals, with no halogen and only two on a lattice site. It added the interstitials' zero-point energies. For the deepest H's energy against the enthalpy of solution in the bulk, in 14 cases (H), rev-vdW-DF2 was off by a mean 0.11 eV (24% of their mean size), and by 21% in the changes between them, which met our mark. The first figure is 42% in RPBE, 52% in BEEF-vdW and 23% in r²SCAN+rVV10. For the face's state against the deepest, beside the enthalpy of segregation, in 15 cases (C, S, Si and H), rev-vdW-DF2 was off by a mean 0.29 eV (23% of their mean size), and by 56% in the changes between them, which missed our mark. The first figure is 25% in RPBE, 25% in BEEF-vdW and 30% in r²SCAN+rVV10. Those on a lattice site were off by 0.70 eV (50%) and 0.75 eV (79%), against measurements that we had marked beforehand as weak.", "In random samples, the differences between a case's states and tops moved by a mean 0.01 eV (1% of their mean size) and at most 0.10 eV, in 174 cases, with two more k-points each way in rev-vdW-DF2. Lone atoms' formation energies then moved by a mean 0.01 eV (1% of their mean size) and at most 0.14 eV, in 171 cases. The Bader charges' grid wasn't tested.", "Our DFT code, a second code with its own datasets, differed on the energies between states and tops by a mean 0.02 eV (1% of their mean size) and at most 0.14 eV, in 122 cases, and in r²SCAN+rVV10 by a mean 0.02 eV (1% of their mean size) and at most 0.15 eV, in 122 cases. It didn't repeat the formation energies.", "On lattice sites, a larger slab moved those differences in rev-vdW-DF2 by a mean 0.11 eV (13% of their mean size) and at most 0.53 eV, in 18 cases, and the formation energies by a mean 0.09 eV (5% of their mean size) and at most 0.59 eV, in 20 cases.", "Between the atoms, a larger slab moved those differences in rev-vdW-DF2 by a mean 0.08 eV (4% of their mean size) and at most 0.37 eV, in 9 cases, and the formation energies by a mean 0.05 eV (4% of their mean size) and at most 0.20 eV, in 9 cases.", "With three times the starts, on the same potential, 1 of 119 states and 1 of 15 tops were new or over 0.05 eV lower."], "sites": [{"site_under_the_outermost_atoms_Å": 0.0, "sublattice": "A", "the_guest_lies": "in the site", "formation_energy_eV": {"rev-vdW-DF2": 1.32, "RPBE": 1.19, "BEEF-vdW": 1.27, "r²SCAN+rVV10": 1.39, "range": "0.20 eV, 15% of their mean size", "signs": "agree"}, "energy_over_that_at_5.4_Å_eV": {"rev-vdW-DF2": 0.18, "RPBE": 0.08, "BEEF-vdW": 0.08, "r²SCAN+rVV10": 0.13, "range": "0.10 eV, 85% of their mean size", "signs": "agree"}, "in_rev-vdW-DF2": {"move_off_the_site_Å": 0.2, "height_over_the_clean_face's_outermost_atoms_Å": 0.2, "nearest_neighbours_Å": {"Al": [2.8, 2.8, 2.8, 2.88, 2.88], "Ti": [2.91, 2.91]}, "bader_charge_e": 0.34, "largest_move_of_a_film_atom_Å": 0.11, "it_and_its_neighbours_Å": "Hf 0.00 0.00 0.20; Al 0.00 0.00 -2.60; Al -2.46 -1.33 0.05; Al 2.46 1.33 0.05; Al -2.22 1.26 -1.14; Al 2.22 -1.26 -1.14; Ti 0.19 2.51 -1.25; Ti -0.18 -2.52 -1.25"}}, {"site_under_the_outermost_atoms_Å": 1.1, "sublattice": "B", "the_guest_lies": "in the site", "formation_energy_eV": {"rev-vdW-DF2": 0.51, "RPBE": 0.5, "BEEF-vdW": 0.54, "r²SCAN+rVV10": 0.57, "range": "0.07 eV, 13% of their mean size", "signs": "agree"}, "energy_over_that_at_4.0_Å_eV": {"rev-vdW-DF2": 0.03, "RPBE": 0.0, "BEEF-vdW": 0.01, "r²SCAN+rVV10": 0.01, "range": "0.03 eV, of values near zero", "signs": "too near zero to tell"}, "in_rev-vdW-DF2": {"move_off_the_site_Å": 0.14, "height_over_the_clean_face's_outermost_atoms_Å": -1.24, "nearest_neighbours_Å": {"Ti": [2.77, 2.77, 2.86], "Al": [2.85, 2.85, 2.85, 2.85, 2.92, 2.92, 2.92, 2.92]}, "bader_charge_e": 0.39, "largest_move_of_a_film_atom_Å": 0.11, "it_and_its_neighbours_Å": "Hf 0.00 0.00 -1.24; Ti -2.44 -1.29 -1.22; Ti 2.44 1.29 -1.22; Al 0.22 2.53 0.05; Al -0.22 -2.53 0.05; Al -2.22 1.24 0.05; Al 2.22 -1.24 0.05; Ti 0.00 0.00 -4.11; Al -2.22 1.27 -2.64; Al -0.20 -2.55 -2.64; Al 0.20 2.55 -2.64; Al 2.23 -1.27 -2.64"}}, {"site_under_the_outermost_atoms_Å": 4.0, "sublattice": "B", "the_guest_lies": "in the site", "formation_energy_eV": {"rev-vdW-DF2": 0.48, "RPBE": 0.5, "BEEF-vdW": 0.53, "r²SCAN+rVV10": 0.56, "range": "0.08 eV, 15% of their mean size", "signs": "agree"}, "in_rev-vdW-DF2": {"move_off_the_site_Å": 0.04, "height_over_the_clean_face's_outermost_atoms_Å": -3.92, "nearest_neighbours_Å": {"Ti": [2.8, 2.8, 2.81, 2.88], "Al": [2.88, 2.88, 2.88, 2.88, 2.92, 2.92, 2.92, 2.92]}, "bader_charge_e": 0.3, "largest_move_of_a_film_atom_Å": 0.21, "it_and_its_neighbours_Å": "Hf 0.00 0.00 -3.92; Ti 2.47 1.31 -4.00; Ti -2.47 -1.31 -4.00; Ti 0.00 0.00 -6.73; Ti 0.00 0.00 -1.04; Al -0.21 -2.54 -2.57; Al 2.21 -1.25 -2.57; Al -2.21 1.25 -2.57; Al 0.21 2.54 -2.57; Al 2.21 -1.26 -5.35; Al 0.20 2.54 -5.35; Al -0.20 -2.54 -5.35; Al -2.21 1.26 -5.35"}}, {"site_under_the_outermost_atoms_Å": 5.4, "sublattice": "A", "the_guest_lies": "in the site", "formation_energy_eV": {"rev-vdW-DF2": 1.15, "RPBE": 1.12, "BEEF-vdW": 1.18, "r²SCAN+rVV10": 1.26, "range": "0.14 eV, 12% of their mean size", "signs": "agree"}, "in_rev-vdW-DF2": {"move_off_the_site_Å": 0.09, "height_over_the_clean_face's_outermost_atoms_Å": -5.26, "nearest_neighbours_Å": {"Al": [2.79, 2.79, 2.79, 2.82, 2.92, 2.92, 2.94, 2.94], "Ti": [2.86, 2.86, 2.9, 2.9]}, "bader_charge_e": 0.35, "largest_move_of_a_film_atom_Å": 0.18, "it_and_its_neighbours_Å": "Hf 0.00 0.00 -5.26; Al 0.00 0.00 -2.48; Al 2.46 1.30 -5.35; Al -2.46 -1.30 -5.35; Al 0.00 0.00 -8.08; Ti 0.19 2.55 -3.97; Ti -0.20 -2.55 -3.97; Ti 2.21 -1.27 -6.65; Ti -2.21 1.27 -6.65; Al 2.23 -1.31 -3.92; Al -2.23 1.31 -3.92; Al 0.18 2.55 -6.71; Al -0.19 -2.55 -6.71"}}], "run_times": ["rev-vdW-DF2 single points on a crystal at several volumes in VASP, 3 runs (1 to 4 atoms): 280 to 546 s each on 16 vCPUs (AMD EPYC, Intel Xeon).", "RPBE single points on a crystal at several volumes in VASP, 3 runs (1 to 4 atoms): 19 to 60 s each on 16 vCPUs (AMD EPYC).", "BEEF-vdW single points on a crystal at several volumes in VASP, 3 runs (1 to 4 atoms): 347 to 553 s each on 16 vCPUs (AMD EPYC).", "r²SCAN+rVV10 single points on a crystal at several volumes in VASP, 3 runs (1 to 4 atoms): 100 to 334 s each on 16 vCPUs (AMD EPYC, Intel Xeon).", "a search with the learned potential PET-MAD, 5 runs (54 atoms): 29 to 65 s each on 16 vCPUs (AMD EPYC).", "rev-vdW-DF2 relaxation of a slab in VASP, with the learned potential PET-MAD choosing the steps, 6 runs (54 atoms): 332 to 758 s each on 16 vCPUs (AMD EPYC).", "rev-vdW-DF2 single point on a slab in VASP, with Bader's charges by critic2, 5 runs (54 atoms): 325 to 1,061 s each on 16 vCPUs (AMD EPYC, Intel Xeon).", "RPBE, BEEF-vdW and r²SCAN+rVV10 single points on a slab in VASP, 5 runs (54 atoms): 1,281 to 2,380 s each on 16 vCPUs (AMD EPYC, Intel Xeon).", "rev-vdW-DF2 test for spin in VASP, 5 runs (54 atoms): 908 to 6,457 s each on 16 vCPUs (AMD EPYC)."]}